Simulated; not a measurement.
{"series": "Pt in silicides, on a non-metal's site", "what_changes": "the host", "about": "These values are gathered from the members' own records, and the series may have further members that aren't given here. A pair of members is compared in the methods that have both. The methods disagree on it if two put it in opposite orders, each by more than any stated margin, and it's otherwise too close to tell if one is within that margin. Signs are counted likewise. A percentage is null where the mean size is within the margin. Agreement between methods doesn't show that they're right.", "quantities": [{"quantity": "the solution energy from the guest's element, with the replaced atom going to its own pure element, in eV", "methods_and_checks": [{"for": ["C49 TiSi₂ (Si site)", "TiSi (Si site)", "TiSi₂ (Si site)", "Ti₅Si₃ (Si site)", "CoSi₂ (Si site)", "NiSi (Si site)", "NiSi₂ (Si site)", "Ni₂Si (Si site)", "Ni₃Si (Si site)", "ZrSi₂ (Si site)", "NbSi₂ (Si site)", "MoSi₂ (Si site)", "Mo₃Si (Si site)", "CsCl-type RuSi (Si site)", "RhSi (Si site)", "Pd₂Si (Si site)", "TaSi₂ (Si site)", "WSi₂ (Si site)", "IrSi (Si site)"], "about": "Calculated in the DFT code at 0 K, at r²SCAN's structures, which began from a learned potential's search. The other methods are single points. These solution energies haven't been checked against measurements."}, {"for": ["VSi₂ (Si site)", "CoSi (Si site)"], "about": "The other methods are single points. These solution energies haven't been checked against measurements."}], "members": [{"member": "C49 TiSi₂ (Si site)", "r²SCAN": -1.01, "PBEsol": -0.76, "RPBE": -0.98, "optB86b-vdW": -0.88}, {"member": "TiSi (Si site)", "r²SCAN": 0.38, "PBEsol": 0.67, "optB86b-vdW": 0.48}, {"member": "TiSi₂ (Si site)", "r²SCAN": 0.68, "PBEsol": 0.9, "RPBE": 0.61, "optB86b-vdW": 0.68}, {"member": "Ti₅Si₃ (Si site)", "r²SCAN": 0.45, "PBEsol": 0.65, "RPBE": 0.44, "optB86b-vdW": 0.48}, {"member": "VSi₂ (Si site)"}, {"member": "CoSi (Si site)"}, {"member": "CoSi₂ (Si site)", "r²SCAN": 0.97, "PBEsol": 1.14, "RPBE": 0.85, "optB86b-vdW": 0.94}, {"member": "NiSi (Si site)", "note": "Its own record lists a doubt.", "r²SCAN": 1.22, "PBEsol": 1.51, "RPBE": 1.06, "optB86b-vdW": 1.19}, {"member": "NiSi₂ (Si site)", "note": "Its own record lists a doubt.", "r²SCAN": -1.37, "PBEsol": -0.98, "RPBE": -0.88, "optB86b-vdW": -0.97}, {"member": "Ni₂Si (Si site)", "r²SCAN": 1.91, "PBEsol": 2.09, "RPBE": 1.64, "optB86b-vdW": 1.75}, {"member": "Ni₃Si (Si site)", "r²SCAN": 2.65, "PBEsol": 2.89, "RPBE": 2.39, "optB86b-vdW": 2.52}, {"member": "ZrSi₂ (Si site)", "r²SCAN": -1.09, "PBEsol": -0.82, "RPBE": -0.98, "optB86b-vdW": -0.91}, {"member": "NbSi₂ (Si site)", "r²SCAN": 0.84, "PBEsol": 0.97, "RPBE": 0.75, "optB86b-vdW": 0.78}, {"member": "MoSi₂ (Si site)", "note": "Its own record lists a doubt.", "r²SCAN": 2.35, "PBEsol": 2.31, "RPBE": 2.05, "optB86b-vdW": 2.1}, {"member": "Mo₃Si (Si site)", "r²SCAN": 0.85, "PBEsol": 0.97, "RPBE": 0.78, "optB86b-vdW": 0.77}, {"member": "CsCl-type RuSi (Si site)", "r²SCAN": 2.3, "PBEsol": 2.45, "RPBE": 2.18, "optB86b-vdW": 2.19}, {"member": "RhSi (Si site)", "r²SCAN": 3.05, "PBEsol": 3.17, "RPBE": 2.82, "optB86b-vdW": 2.9}, {"member": "Pd₂Si (Si site)", "r²SCAN": 1.75, "PBEsol": 2.53, "RPBE": 1.67, "optB86b-vdW": 2.09}, {"member": "TaSi₂ (Si site)", "r²SCAN": 0.46, "PBEsol": 0.58, "RPBE": 0.33, "optB86b-vdW": 0.39}, {"member": "WSi₂ (Si site)", "note": "Its own record lists a doubt.", "r²SCAN": 1.99, "PBEsol": 1.96, "RPBE": 1.68, "optB86b-vdW": 1.75}, {"member": "IrSi (Si site)", "r²SCAN": 3.0, "PBEsol": 3.0, "RPBE": 2.78, "optB86b-vdW": 2.83}]}, {"quantity": "the migration barrier of the guest and a vacancy as a pair, along the easiest direction, in eV"}, {"quantity": "the activation energy at a fixed concentration of vacancies, in eV"}, {"quantity": "the binding energy of the lowest pair of the guest and a vacancy, positive where they attract, in eV"}]}